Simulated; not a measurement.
{"formula": "MnCoRhGe", "space_group": "F-43m", "property": "magnetic moments under pressure", "method": {"name": "r²SCAN, from cells of slightly less and more volume with the shape and atoms relaxed, at 0 K", "program": "dft", "known_error": "In our tests of r²SCAN on three strongly magnetic metals, the net moment's fall with pressure was within 12% of the measured one in two of them, but three times too small in YFe₂, and in 29 crystals whose d ln m/d ln V was 1 or more, another meta-GGA found no magnetic order in half, and typically differed by a factor of two in the rest."}, "notes": ["The remaining notes are on the crystal's structure and ground state.", "r²SCAN puts the magnetic metals Cr, Fe and Co too low in energy beside many of their compounds, so one that has been made can seem unstable, most of all where that element is among its competing phases.", "r²SCAN can give a metal moments that are too large, or that the real one lacks, and can choose the wrong order."], "structure": {"cell": {"a": 5.894}, "sites": [["Mn", "4a", 0, 0, 0], ["Co", "4c", 0.25, 0.25, 0.25], ["Rh", "4d", 0.75, 0.75, 0.75], ["Ge", "4b", 0.5, 0.5, 0.5]], "relaxed_in": "r²SCAN", "starting_structure": "a calculated one from the Materials Cloud three-dimensional crystals database, as copied in the data set Massive Atomic Diversity"}, "values": {"log_moment_slope_with_log_volume": 0.38, "hydrostatic_bulk_modulus_GPa": 197}, "ground_state": {"method": "r²SCAN", "program": "dft", "energy_above_hull_meV_per_atom": 24, "magnetic_order": "ferromagnetic"}, "notes_on_the_results": {"notes": ["With 2% less and more volume (steps of 0.02 in ln V), and the shape and atoms relaxed, in the same magnetic order, the pressure changes by +4.14 and −3.73 GPa, which is a bulk modulus of 197 GPa.", "The integral of the spin density's size, which is 1.41 μB per atom, changes by −0.74% when squeezed and by +0.77% when stretched, so d ln m/d ln V is 0.38. The net moment changes by −0.016 and +0.017 μB per formula unit.", "The remaining notes are on the crystal's structure and ground state.", "The crystal lies 24 meV per atom above another structure of this formula, one from our own calculations in space group P4/nmm."]}, "run_times": {"this_property": ["r²SCAN relaxation in a fixed cell, 3 runs (4 atoms, 16×16×16 k-mesh, spin-polarised, 1 step): 7 to 10 s each on 16 vCPUs, summing to 24 s."]}}